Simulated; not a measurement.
{"formula": "Ta3Nb4Rh", "space_group": "P4/mmm", "property": "orbital make-up of the electronic states", "method": {"name": "r²SCAN, with Löwdin's projections of the states", "program": "our DFT code", "known_error": "In our tests on 61 crystals, our DFT code and VASP agreed within 0.05 eV on a centre and 1 point on a share nine times in ten, but another choice of orbitals often changes a share by 10 to 60% of itself, and typically moves a centre by 0.1 eV, or by 0.3 for an early metal's d and 0.7 for a metal's p."}, "notes": ["Our DFT code projects the states on free atoms' orbitals, made orthogonal by Löwdin's method, and our own script averages over energy, so counts and shares are approximate.", "A shell's centre is the mean energy of the middle 80% of its filled states, over all its element's atoms, and its marks are the means around their 10% and 90% points. Its count includes its share of the bonds, so a formally empty shell has one too.", "Energies are from the Fermi level, and states are counted down to −12 eV, or −17 for Ta 5d and Nb 4d. A shell may have gaps between its marks, so its centre is a mean and needn't be a level. Weight in a distant band can pull a mark far out, and the centre too.", "Densities of states are of both spins, and are converged to about 5%, except beside narrow peaks and in dips. Those at the Fermi level are averaged over about 0.1 eV, so beside a steep edge they take in its tail.", "The rest of the states lies in shells that aren't named, such as most elements' outer s, or in no orbital, as between the atoms. Most metals' empty p shells aren't projected on, so their neighbours' counts and shares take in part of that weight.", "These states are calculated without spin–orbit coupling, which would split Ta 5d."], "values": {"filled_shells": {"Ta 5d": {"electrons_per_atom": 3.9, "centre_eV": -1.76, "lower_mark_eV": -3.7, "upper_mark_eV": -0.4}, "Nb 4d": {"electrons_per_atom": 4.2, "centre_eV": -2.03, "lower_mark_eV": -4.2, "upper_mark_eV": -0.4}, "Rh 4d": {"electrons_per_atom": 8.2, "centre_eV": -3.31, "lower_mark_eV": -4.6, "upper_mark_eV": -1.2}}, "states_at_the_fermi_level_per_eV_per_atom": 0.97, "mean_states_per_eV_per_atom_in_ranges_from_the_fermi_level": {"−1.5 to 0 eV": 1.25, "−0.3 to 0 eV": 1.07, "0 to 0.3 eV": 0.82, "0 to 1.5 eV": 0.8}, "shares_at_the_fermi_level_percent": {"Nb 4d": 46, "Ta 5d": 33, "Rh 4d": 6, "the rest": 15}, "states_at_the_fermi_level_per_eV_per_atom_of_its_element": {"Ta 5d": 0.85, "Nb 4d": 0.9, "Rh 4d": 0.48}}, "structure": {"cell": {"a": 3.272, "c": 13.044}, "sites": [["Ta", "1a", 0, 0, 0], ["Ta", "2g", 0, 0, 0.2541], ["Nb", "2h", 0.5, 0.5, 0.1297], ["Nb", "2h", 0.5, 0.5, 0.3807], ["Rh", "1b", 0, 0, 0.5]], "relaxed_in": "r²SCAN", "starting_structure": "a calculated one from the Alexandria database"}, "ground_state": {"method": "r²SCAN", "program": "our DFT code", "energy_above_hull_meV_per_atom": 68, "magnetic_order": "none"}, "notes_on_the_results": {"notes": ["Within 1.5 eV of the Fermi level the density of states, per eV and atom and averaged over about 0.1 eV, is highest (1.45) at −1.40 eV. It stays above half of that from −2.03 to +1.23 eV, which reaches beyond those 1.5 eV. Within 1.5 eV of the Fermi level it is lowest (0.50) at +1.45 eV."]}, "run_times": {"this_property": ["Our DFT code, r²SCAN single point with density of states (8 atoms, 363 k-points, 2,000-point k-mesh for the density of states): 18 s on 16 vCPUs (Intel Xeon)."]}}